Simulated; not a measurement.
{"series": "Ions by the loss of Cp from YCp2X, in the gas", "what_changes": "the ligand X", "about": "These values are gathered from the members' own records, and the series may have further members that aren't given here. A pair of members is compared in the methods that have both. The methods disagree on it if two put it in opposite orders, each by more than any stated margin, and it's otherwise too close to tell if one is within that margin. Signs are counted likewise. A percentage is null where the mean size is within the margin. Agreement between methods doesn't show that they're right.", "quantities": [{"quantity": "the threshold at 0 K of dissociative attachment, with the electron on what is lost, in eV", "methods_and_checks": ["A threshold is the least energy that an electron has to bring for the parts at rest, with no barrier or resonance calculated, and a negative one means that the step gives out energy. Single points in PySCF, in a triple-zeta basis with diffuse functions (quadruple zeta for CCSD(T)), on ωB97X-D3(BJ) structures, with a shared spin–orbit shift and, unless the value is vertical, zero-point energy. A member may never have been made. Each ion has the lowest form that any start reached. Other isomers weren't searched for, and may lie lower. Thresholds of attachment aren't checked against measurements."], "members": [{"member": "e⁻ + YCp3 → YCp2 + Cp⁻ (X = Cp)", "ωB97M-V": 2.39, "PBE0-D3(BJ)": 2.21, "r²SCAN-D4": 2.2, "B2GP-PLYP-D3(BJ)": 2.41}, {"member": "e⁻ + YCp2H → YCpH + Cp⁻ (X = H)", "ωB97M-V": 2.92, "PBE0-D3(BJ)": 2.77, "r²SCAN-D4": 2.74, "B2GP-PLYP-D3(BJ)": 2.94}, {"member": "e⁻ + YCp2(SiH3) → YCp(SiH3) + Cp⁻ (X = SiH3, silyl)", "ωB97M-V": 3.04, "PBE0-D3(BJ)": 2.89, "r²SCAN-D4": 2.83, "B2GP-PLYP-D3(BJ)": 3.07}, {"member": "e⁻ + YCp2Br → YCpBr + Cp⁻ (X = Br)", "ωB97M-V": 2.82, "PBE0-D3(BJ)": 2.73, "r²SCAN-D4": 2.71, "B2GP-PLYP-D3(BJ)": 2.85}, {"member": "e⁻ + YCp2(SH) → YCp(SH) + Cp⁻ (X = SH, sulfanyl)", "ωB97M-V": 2.95, "PBE0-D3(BJ)": 2.81, "r²SCAN-D4": 2.79, "B2GP-PLYP-D3(BJ)": 2.97}], "agreement": {"margin": 0.05, "all methods": {"on_each_member's_sign": {"agree": 5, "disagree": 0}, "on_each_pair's_order": {"agree": 7, "disagree": 0, "too_close_to_tell": 3}}, "PBE0-D3(BJ) against ωB97M-V": {"on_each_member's_sign": {"agree": 5, "disagree": 0}, "on_each_pair's_order": {"agree": 8, "disagree": 0, "too_close_to_tell": 2}, "mean_difference": -0.142, "mean_absolute_difference_as_percent_of_the_mean_size": 5.0, "mean_absolute_difference_in_changes_between_members_as_percent_of_their_mean_size": 13.3}, "r²SCAN-D4 against ωB97M-V": {"on_each_member's_sign": {"agree": 5, "disagree": 0}, "on_each_pair's_order": {"agree": 7, "disagree": 0, "too_close_to_tell": 3}, "mean_difference": -0.17, "mean_absolute_difference_as_percent_of_the_mean_size": 6.0, "mean_absolute_difference_in_changes_between_members_as_percent_of_their_mean_size": 16.1}, "B2GP-PLYP-D3(BJ) against ωB97M-V": {"on_each_member's_sign": {"agree": 5, "disagree": 0}, "on_each_pair's_order": {"agree": 9, "disagree": 0, "too_close_to_tell": 1}, "mean_difference": 0.024, "mean_absolute_difference_as_percent_of_the_mean_size": 0.8, "mean_absolute_difference_in_changes_between_members_as_percent_of_their_mean_size": 2.1}}}, {"quantity": "the threshold at 0 K of dissociative ionisation, in eV", "methods_and_checks": ["A threshold is the least energy that an electron has to bring for the parts at rest, with no barrier or resonance calculated, and a negative one means that the step gives out energy. Single points in PySCF, in a triple-zeta basis with diffuse functions (quadruple zeta for CCSD(T)), on ωB97X-D3(BJ) structures, with a shared spin–orbit shift and, unless the value is vertical, zero-point energy. A member may never have been made. Each ion has the lowest form that any start reached. Other isomers weren't searched for, and may lie lower. The check that follows covers only the members that are marked as within it. On 16 measured thresholds of dissociative ionisation (of halomethanes, three hydrides and three carbonyls), ωB97M-V is off by a mean of 0.25 eV (2.1%), which passes the limit of 3% that was set beforehand, as do its trends."], "members": [{"member": "e⁻ + YCp3 → YCp2⁺ + Cp + 2 e⁻ (X = Cp)", "ωB97M-V": 8.84, "PBE0-D3(BJ)": 8.66, "r²SCAN-D4": 8.67, "B2GP-PLYP-D3(BJ)": 8.96}, {"member": "e⁻ + YCp2H → YCpH⁺ + Cp + 2 e⁻ (X = H)", "ωB97M-V": 10.04, "PBE0-D3(BJ)": 9.88, "r²SCAN-D4": 9.84, "B2GP-PLYP-D3(BJ)": 10.18}, {"member": "e⁻ + YCp2(SiH3) → YCp(SiH3)⁺ + Cp + 2 e⁻ (X = SiH3, silyl)", "ωB97M-V": 10.26, "PBE0-D3(BJ)": 10.1, "r²SCAN-D4": 10.04, "B2GP-PLYP-D3(BJ)": 10.39}, {"member": "e⁻ + YCp2Br → YCpBr⁺ + Cp + 2 e⁻ (X = Br)", "ωB97M-V": 10.17, "PBE0-D3(BJ)": 10.02, "r²SCAN-D4": 9.96, "B2GP-PLYP-D3(BJ)": 10.3}, {"member": "e⁻ + YCp2(SH) → YCp(SH)⁺ + Cp + 2 e⁻ (X = SH, sulfanyl)", "ωB97M-V": 10.13, "PBE0-D3(BJ)": 9.97, "r²SCAN-D4": 9.91, "B2GP-PLYP-D3(BJ)": 10.27}], "agreement": {"margin": 0.05, "all methods": {"on_each_member's_sign": {"agree": 5, "disagree": 0}, "on_each_pair's_order": {"agree": 9, "disagree": 0, "too_close_to_tell": 1}}, "PBE0-D3(BJ) against ωB97M-V": {"on_each_member's_sign": {"agree": 5, "disagree": 0}, "on_each_pair's_order": {"agree": 9, "disagree": 0, "too_close_to_tell": 1}, "mean_difference": -0.162, "mean_absolute_difference_as_percent_of_the_mean_size": 1.6, "mean_absolute_difference_in_changes_between_members_as_percent_of_their_mean_size": 2.0}, "r²SCAN-D4 against ωB97M-V": {"on_each_member's_sign": {"agree": 5, "disagree": 0}, "on_each_pair's_order": {"agree": 9, "disagree": 0, "too_close_to_tell": 1}, "mean_difference": -0.204, "mean_absolute_difference_as_percent_of_the_mean_size": 2.1, "mean_absolute_difference_in_changes_between_members_as_percent_of_their_mean_size": 4.0}, "B2GP-PLYP-D3(BJ) against ωB97M-V": {"on_each_member's_sign": {"agree": 5, "disagree": 0}, "on_each_pair's_order": {"agree": 9, "disagree": 0, "too_close_to_tell": 1}, "mean_difference": 0.132, "mean_absolute_difference_as_percent_of_the_mean_size": 1.3, "mean_absolute_difference_in_changes_between_members_as_percent_of_their_mean_size": 1.7}}}, {"quantity": "the threshold at 0 K of dissociative attachment, with the electron on what remains, in eV", "methods_and_checks": ["A threshold is the least energy that an electron has to bring for the parts at rest, with no barrier or resonance calculated, and a negative one means that the step gives out energy. Single points in PySCF, in a triple-zeta basis with diffuse functions (quadruple zeta for CCSD(T)), on ωB97X-D3(BJ) structures, with a shared spin–orbit shift and, unless the value is vertical, zero-point energy. A member may never have been made. Each ion has the lowest form that any start reached. Other isomers weren't searched for, and may lie lower. Thresholds of attachment aren't checked against measurements."], "members": [{"member": "e⁻ + YCp3 → YCp2⁻ + Cp (X = Cp)", "note": "In ωB97M-V, YCp2⁻ is a mixture of spins (⟨S²⟩ is 0.22, against 0.00 for a pure singlet), and no energy is corrected for that.", "ωB97M-V": 3.86, "PBE0-D3(BJ)": 3.56, "r²SCAN-D4": 3.41, "B2GP-PLYP-D3(BJ)": 3.92}, {"member": "e⁻ + YCp2H → YCpH⁻ + Cp (X = H)", "ωB97M-V": 4.07, "PBE0-D3(BJ)": 3.94, "r²SCAN-D4": 3.75, "B2GP-PLYP-D3(BJ)": 4.12}, {"member": "e⁻ + YCp2(SiH3) → YCp(SiH3)⁻ + Cp (X = SiH3, silyl)", "ωB97M-V": 3.89, "PBE0-D3(BJ)": 3.81, "r²SCAN-D4": 3.57, "B2GP-PLYP-D3(BJ)": 3.97}, {"member": "e⁻ + YCp2Br → YCpBr⁻ + Cp (X = Br)", "ωB97M-V": 3.76, "PBE0-D3(BJ)": 3.63, "r²SCAN-D4": 3.49, "B2GP-PLYP-D3(BJ)": 3.84}, {"member": "e⁻ + YCp2(SH) → YCp(SH)⁻ + Cp (X = SH, sulfanyl)", "ωB97M-V": 3.87, "PBE0-D3(BJ)": 3.8, "r²SCAN-D4": 3.61, "B2GP-PLYP-D3(BJ)": 3.95}], "agreement": {"margin": 0.05, "all methods": {"on_each_member's_sign": {"agree": 5, "disagree": 0}, "on_each_pair's_order": {"agree": 6, "disagree": 1, "too_close_to_tell": 3}}, "PBE0-D3(BJ) against ωB97M-V": {"on_each_member's_sign": {"agree": 5, "disagree": 0}, "on_each_pair's_order": {"agree": 6, "disagree": 1, "too_close_to_tell": 3}, "mean_difference": -0.142, "mean_absolute_difference_as_percent_of_the_mean_size": 3.7, "mean_absolute_difference_in_changes_between_members_as_percent_of_their_mean_size": 78.5}, "r²SCAN-D4 against ωB97M-V": {"on_each_member's_sign": {"agree": 5, "disagree": 0}, "on_each_pair's_order": {"agree": 6, "disagree": 1, "too_close_to_tell": 3}, "mean_difference": -0.324, "mean_absolute_difference_as_percent_of_the_mean_size": 8.3, "mean_absolute_difference_in_changes_between_members_as_percent_of_their_mean_size": 66.2}, "B2GP-PLYP-D3(BJ) against ωB97M-V": {"on_each_member's_sign": {"agree": 5, "disagree": 0}, "on_each_pair's_order": {"agree": 7, "disagree": 0, "too_close_to_tell": 3}, "mean_difference": 0.07, "mean_absolute_difference_as_percent_of_the_mean_size": 1.8, "mean_absolute_difference_in_changes_between_members_as_percent_of_their_mean_size": 12.3}}}]}